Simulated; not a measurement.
{"formula": "ZnTe", "space_group": "F-43m", "property": "point defect", "of": {"defect": "interstitial Ta"}, "method": {"name": "DD-RSH-CAM supercell at one k-point, with the atoms relaxed from where r²SCAN+rVV10 left them after a search in PBEsol, and corrected for its size, with r²SCAN+rVV10's changes of energy in a larger supercell of 128 atoms", "program": "VASP 6.6.1, with our DFT code for the band gap and the permittivities, and pydefect 0.10.1 for the correction", "known_error": "Only four levels of V to Ni in semiconductors were checked, which were 0.5 eV from measured ones on average and up to 1.2; those tests had no larger supercell, no relaxation in the hybrid and no 4d or 5d guest. This method failed a later check on impurities of many sorts, though it would have passed without the cases in Ge. It missed 6 of 24 measured levels, and we allowed at most a fifth. With each missed one put at a band edge, it was off by 19% of the gap on average, and a guess of mid-gap by 28%. That leaves out 82 more, which it hadn't settled or hadn't been run for. Of the 17 in hosts other than Ge it missed 3, and was off by 14%, against that guess's 25%."}, "notes": ["Charges from +5 to −1 were calculated, in a supercell of 54 atoms whose images lie 12.9 Å apart. There, at one mean-value k-point, away from Γ, VASP relaxed 25 defect structures with PBEsol, and then, with r²SCAN+rVV10, the best at each charge that the defect held. A relaxation stops, often at its first step in the second functional, once it is predicted to gain under 4 meV more in the first or 8 meV in the second, and that gain is counted. One that runs out of steps may have up to 50 meV left. The size correction (after Kumagai and Oba) uses a static permittivity of 10.3.", "Where Ta has a partly filled d or f shell, its levels are less sure, since its starting structures and spins come from semilocal functionals, and a hybrid too can misplace such a shell.", "Each charge's spin was chosen at a k-point that splits degenerate levels, and in PBEsol unless another came close there, so a higher one may be the true one. Only its likeliest places were calculated, so a lower one may have been missed. Only the nearest neighbours are listed, so longer bonds may be left out.", "Spin–orbit coupling is left out, though it is strong in the 5d shell of Ta, so any level or spin that involves that shell is less sure.", "The remaining notes are on the crystal's structure and ground state.", "The gap in r²SCAN+rVV10 is typically 20 to 30% too narrow, by our tests.", "With spin–orbit coupling a gap in r²SCAN+rVV10 is usually too narrow, so it needn't be nearer the real one than the gap without."], "values": {"host_band_gap_eV": 2.8, "stable_charges": [2, 1, 0, -1], "transition_levels": [{"charges": "+2/+1", "above_valence_band_eV": 1.66, "below_conduction_band_eV": 1.14}, {"charges": "+1/0", "above_valence_band_eV": 2.2, "below_conduction_band_eV": 0.6}, {"charges": "0/-1", "above_valence_band_eV": 2.68, "below_conduction_band_eV": 0.13}], "capture_of_a_carrier": {"charge_before": 1, "captures": "hole", "zero_phonon_line_eV": 1.66, "relaxation_energy_eV": 0.25, "mean_phonon_energy_meV": 18, "huang_rhys_factor": 14.0, "classical_barrier_to_nonradiative_capture_eV": 1.94, "emission_peak_if_radiative_eV": 1.41, "emission_width_at_300_K_eV": 0.28}}, "structure": {"cell": {"a": 6.082}, "sites": [["Zn", "4a", 0, 0, 0], ["Te", "4c", 0.25, 0.25, 0.25]], "relaxed_in": "r²SCAN+rVV10", "starting_structure": "a measured one from the Crystallography Open Database"}, "ground_state": {"method": "r²SCAN+rVV10", "program": "our DFT code", "energy_above_hull_meV_per_atom": 0, "magnetic_order": "none"}, "notes_on_the_results": {"notes": ["VASP then relaxed the perfect cell and seven of the defect's structures in DD-RSH-CAM, on the same lattice but without dispersion forces. The perfect cell's atoms hardly moved. The valence-band top is the perfect cell's highest level, moved by r²SCAN's step from its k-point to the true top, and the gap of 2.8 eV is DD-RSH-CAM's by our DFT code. These values leave out spin–orbit coupling, which narrows the ground state's gap by 0.28 eV. DD-RSH-CAM's share of exact exchange falls from 100% at short range to 13% at long range, which is the inverse of the crystal's electronic permittivity, and is half way between at 0.4 Å.", "With r²SCAN+rVV10, VASP also relaxed the states that are stable or nearly so in a larger supercell, of 128 atoms whose images lie 17.2 Å apart, and corrected them likewise. That changed their energies by −0.07 eV at +3, −0.02 eV at +2, +0.02 eV at +1, +0.03 eV at 0 and −0.04 eV at −1. DD-RSH-CAM wasn't run in that cell, and its energies at those charges are given the same changes.", "As the Fermi level rises through the gap, the defect's charge goes from +2 to +1, then 0, then −1. (+2/+1) lies 1.66 eV above the valence-band top and 1.14 eV below the conduction-band bottom. (+1/0) lies 2.20 eV above the valence-band top and 0.60 eV below the conduction-band bottom. (0/−1) lies 2.68 eV above the valence-band top and 0.13 eV below the conduction-band bottom.", "Counting from the valence-band top, the study from r²SCAN+rVV10's energies, in HSE06's gap of 2.3 eV, has (+2/+1) at 1.25 eV; (+1/0) at 1.75 eV; (0/−1) at 2.22 eV. That puts (+2/+1) 1.07 eV, (+1/0) 0.57 eV and (0/−1) 0.10 eV below HSE06's conduction-band bottom.", "At a charge of +2, with three unpaired electrons and 87% of the atoms' spin on one Ta, it has 4 Zn at 2.86 Å and 6 Te at 3.00 Å. At a charge of +1, with two unpaired electrons and 84% of the atoms' spin on one Ta, it has 4 Zn at 2.66 to 2.89 Å and 6 Te at 2.98 to 3.08 Å. At a charge of 0, with one unpaired electron and 80% of the atoms' spin on one Ta, it has 4 Zn at 2.64 to 2.88 Å and 6 Te at 2.96 to 3.08 Å. At a charge of −1, it has 4 Zn at 2.66 to 2.73 Å and 6 Te at 3.06 Å.", "The defect's own relaxation in DD-RSH-CAM gained 0.03 eV at +5, 0.09 eV at +4, 0.07 eV at +3, 0.06 eV at +2, 0.06 eV at +1, 0.04 eV at 0 and 0.04 eV at −1.", "At a charge of +1 the defect can capture a hole from the valence-band top, which frees 1.66 eV. The atoms then move, by 3.3 amu^½ Å in mass-weighted distance, and give 0.25 eV to phonons, so the emission peaks at 1.41 eV. Of that relaxation, 0.09 eV is the correction for the cell's size, mostly for the ions' polarisation beyond it. The motion and its forces are only those within the cell. By the forces that set off that motion, the phonons' mean energy is 18 meV, and so the Huang–Rhys factor is 14. That makes the band 0.16 eV wide at half its height in the cold, and 0.28 eV at 300 K. The two states' parabolas cross 1.9 eV up, which is the classical barrier to capture without light. Any error in DD-RSH-CAM's gap passes into these energies. Stiff modes rule the phonons' mean energy, so the Huang–Rhys factor is a lower bound. This isn't the light of a transition within Ta's own d or f shells, which wasn't calculated. This hybrid's light wasn't checked against measurement.", "The functionals r²SCAN+rVV10, HSE06 and DD-RSH-CAM agree that this defect can turn positive (a donor level), but not on whether it can also turn negative (an acceptor level): in r²SCAN+rVV10 and DD-RSH-CAM it is stable at a charge of +2, +1, 0 and −1; in HSE06 at +2, +1 and 0. A level counts here however deep it is, and needn't dope the crystal. Of the levels that can be compared, (+1/0) differs most: r²SCAN+rVV10, HSE06 and DD-RSH-CAM put it 75%, 83% and 79% of the way up their gaps, and differ by 8% of the gap. These results aren't independent: each hybrid starts from r²SCAN+rVV10's structures and spins and tries no other charge, and r²SCAN+rVV10 takes HSE06's band edges.", "Across a series of dopants between the atoms in this crystal, r²SCAN+rVV10 and HSE06 mostly agree on the trend of the levels that both give as values. Among 5 dopants, 12 pairs of those levels have the same charges and lie at least 5% of the gap apart in some functional, and both put 11 of these pairs in the same order. That leaves out any level that one of them doesn't settle, on which they may agree less. DD-RSH-CAM has too few of those levels to be compared."]}, "run_times": {"this_property": ["Our DFT code, r²SCAN DFPT permittivity and Born charges with their ground state (2 atoms, 7×7×7 k-mesh, further k-points of its own for the field's response): 11 s on 4 vCPUs (AMD EPYC).", "Our DFT code, RPA@r²SCAN dielectric matrix at one q-point with its ground state (2 atoms, 2×2×2 k-mesh, 505 empty bands, 150 eV screening cutoff): 3 s on 4 vCPUs (AMD EPYC).", "Our DFT code, DD-RSH-CAM single point (2 atoms, 6×6×6 k-mesh): 6 s on 16 vCPUs (AMD EPYC).", "Our DFT code, DD-RSH-CAM's screened stand-in single point with band energies (2 atoms, 6×6×6 k-mesh, bands at 3 k-points): 15 s on 16 vCPUs (AMD EPYC).", "Our DFT code, r²SCAN single point, 2 runs (2 atoms): 4 s (6×6×6 k-mesh) and 5 s (9×9×9 k-mesh) on 4 vCPUs (AMD EPYC).", "Our DFT code, r²SCAN single point with band energies, 3 runs (2 atoms): from 3 s (6×6×6 k-mesh, bands at 9 k-points) to 4 s (6×6×6 k-mesh, bands at 45 k-points) on 4 vCPUs (AMD EPYC), summing to 10 s.", "Our DFT code, HSE06 single point with band energies (2 atoms, 6×6×6 k-mesh, bands at 3 k-points): 14 s on 16 vCPUs (AMD EPYC).", "Our DFT code, r²SCAN DFPT Γ-point phonons, permittivity and Born charges with their ground state (2 atoms, 7×7×7 k-mesh, further k-points of its own for the field's response): 13 s on 4 vCPUs (AMD EPYC).", "pydefect, finite-size charge corrections, 42 runs: 2 to 3 s each on 4 vCPUs (AMD EPYC), summing to 97 s.", "Its runs, timed or not, include those on the perfect crystal, and the semilocal search for the defect's structures."]}}